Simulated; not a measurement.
{"formula": "Hf2TiC3", "space_group": "P-3m1", "property": "shifts of the vibrations at Γ with pressure", "method": {"name": "harmonic modes at Γ, from force constants by perturbation theory in r²SCAN, in cells with 2% less and more volume, with the shape and atoms relaxed", "program": "The DFT code, with our own scripts for the modes and their slopes", "known_error": "In our only test on a metal, Sb, the slope was nearly twice the measured one, while in 14 insulators without moments, half of 62 measured slopes, all under 10 cm⁻¹ per GPa, were met within 0.4."}, "notes": ["A Grüneisen parameter is −d ln ν/d ln V, and a slope is that times the frequency over the bulk modulus, both at zero pressure and 0 K.", "In our tests, two codes' Grüneisen parameters differed by up to 0.15 for lines above 170 cm⁻¹, and mostly by up to 0.4 for those from 90 to 150, and none under 90 was compared. For a line near 90 cm⁻¹ that pressure softens fast, they were −5.9 and −4.4.", "In our tests on 20 non-magnetic metals in r²SCAN, 1.5 times the k-points along each axis changed the highest line's Grüneisen parameter by 3% or less in 18, and by 10 and 14% in the other two.", "The k-points can move a metal's low modes far: in our tests a denser mesh raised one by half in one metal, and made a large imaginary one real in another.", "The values leave out spin–orbit coupling."], "caution": "Some of these results are doubtful; see the notes after them.", "structure": {"cell": {"a": 3.217, "c": 7.85}, "sites": [["Hf", "2d", "1/3", "2/3", 0.3276], ["Ti", "1a", 0, 0, 0], ["C", "1b", 0, 0, 0.5], ["C", "2d", "1/3", "2/3", 0.8436]], "relaxed_in": "r²SCAN", "starting_structure": "a calculated one from the Open Quantum Materials Database"}, "values": {"highest_mode_slope_cm-1_per_GPa": 3.1, "highest_mode_gruneisen_parameter": 1.1, "least_gruneisen_parameter_of_modes_from_50_cm-1": 1.1, "modes": [{"frequency_cm-1": 120, "symmetry": "Eg", "allowed_in": "Raman", "gruneisen_parameter": 2.0, "slope_cm-1_per_GPa": 1.0, "kinetic_energy_and_motion": "Hf 99%"}, {"frequency_cm-1": 184, "symmetry": "Eu", "allowed_in": "infrared", "gruneisen_parameter": 2.44, "slope_cm-1_per_GPa": 1.8, "kinetic_energy_and_motion": "Ti 82%"}, {"frequency_cm-1": 210, "symmetry": "A1g", "allowed_in": "Raman", "gruneisen_parameter": 1.18, "slope_cm-1_per_GPa": 1.0, "kinetic_energy_and_motion": "Hf 99%"}, {"frequency_cm-1": 327, "symmetry": "A2u", "allowed_in": "infrared", "gruneisen_parameter": 1.31, "slope_cm-1_per_GPa": 1.7, "kinetic_energy_and_motion": "Ti 66%, Hf 17%, C 17%"}, {"frequency_cm-1": 448, "symmetry": "Eu", "allowed_in": "infrared", "gruneisen_parameter": 2.24, "slope_cm-1_per_GPa": 4.1, "kinetic_energy_and_motion": "C 90%; stretches Hf–C and Ti–C"}, {"frequency_cm-1": 466, "symmetry": "A2u", "allowed_in": "infrared", "gruneisen_parameter": 2.04, "slope_cm-1_per_GPa": 3.9, "kinetic_energy_and_motion": "C 78%, Ti 20%; stretches Hf–C and Ti–C"}, {"frequency_cm-1": 526, "symmetry": "Eg", "allowed_in": "Raman", "gruneisen_parameter": 1.61, "slope_cm-1_per_GPa": 3.4, "kinetic_energy_and_motion": "C 99%; stretches Hf–C and Ti–C"}, {"frequency_cm-1": 533, "symmetry": "Eu", "allowed_in": "infrared", "gruneisen_parameter": 1.5, "slope_cm-1_per_GPa": 3.2, "kinetic_energy_and_motion": "C 99%; stretches Hf–C"}, {"frequency_cm-1": 672, "symmetry": "A1g", "allowed_in": "Raman", "gruneisen_parameter": 1.15, "slope_cm-1_per_GPa": 3.1, "kinetic_energy_and_motion": "C 99%; stretches Hf–C and Ti–C"}, {"frequency_cm-1": 689, "symmetry": "A2u", "allowed_in": "infrared", "gruneisen_parameter": 1.1, "slope_cm-1_per_GPa": 3.1, "kinetic_energy_and_motion": "C 97%; stretches Hf–C"}], "bulk_modulus_GPa": 247, "percent_change_of_axes_for_1_percent_of_volume": {"a": 0.34, "c": 0.33}}, "ground_state": {"method": "r²SCAN", "program": "dft", "energy_above_hull_meV_per_atom": 40, "magnetic_order": "none"}, "notes_on_the_results": {"notes": ["If it's really a metal, free electrons largely hide the infrared lines.", "A separate calculation of its harmonic spectrum, by frozen waves, found no imaginary mode at its own wavevectors."]}, "run_times": {"this_property": ["r²SCAN relaxation in a fixed cell, 5 runs (6 atoms, 1,125 k-points): from 3 s (1 step) to 16 s (4 steps) on 16 vCPUs, summing to 40 s.", "r²SCAN DFPT Γ-point phonons with their ground state, 3 runs (6 atoms, 1,125 k-points): 86 s to 2.8 min each on 16 vCPUs, summing to 5.7 min.", "Together these used 1.7 vCPU-hours."]}}